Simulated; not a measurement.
{"material": "amorphous B₀.₇Sc₀.₃O₀.₉₁N₀.₃₉ on 4H-SiC", "family": "amorphous insulators on GaN and silicon carbide", "design": {"channel": "4H-SiC", "host": "B", "guest": "Sc", "share": 0.3, "nitrogen": 0.3}, "what": "one periodic stack of amorphous B₀.₇Sc₀.₃O₀.₉₁N₀.₃₉ and 4H-SiC(0001), with two interfaces", "formula": "Sc16B38C120H24N24O57Si120", "method": "Quenched from the melt with the learned potential PET-MAD, and partly relaxed in r²SCAN with the channel's inner planes held. The barriers use this stack's line-up, HSE06 edges for the channel, and dielectric-dependent PBE0 edges for the vibrating glass. The channel is two mirrored halves, whose backs are capped with hydrogen and face each other across a gap.", "check_against_measurements": {"summary": "Barriers for holes were compared with 18 photoemission values from three groups, mostly of simple oxides on GaN. A change of insulator within one group's values was 0.63 eV off, against 1.03 eV for predicting no change, but among the metal oxides alone it was hardly better than predicting no change. Barriers for electrons failed the same check (1.6 eV off, no better than no change), and oxynitrides, the interface's own dipole and the other properties are unchecked.", "properties": {"barrier for holes": {"bar": "missed, with an error in a change of 0.63 eV, where 0.5 was allowed and predicting no change gives 1.03", "least_change_taken_as_resolved": "0.65 eV"}}, "failed": {"barrier for electrons": "an error in a change of 1.63 eV, against a bar of 0.50 and 1.60 for predicting no change"}}, "known_limit": "Against 12 measured cases on GaN and SiC, ten of this method's conduction edges were within about 0.8 eV, as often high as low. MgO's was about 3 eV too low, and that of an oxide of Al and Ti 1.5 eV too high. So a change in the barrier for electrons between insulators was no better than predicting none.", "caveats": ["By our own rule, a cell is partly crystallised if its cations' strongest Bragg peak is over half a perfect crystal's. Glassy ones have 0.15 to 0.4 of it, and some lie between.", "The hybrid's gaps of these glasses can miss those of real films by about 2 eV either way. Silica's is 9.9 eV against a measured 8.9 (Afanas'ev and Stesmans, 2000), and MgO's barriers on GaN are 2.3 eV for holes and 0.1 for electrons, against a measured 1.2 and 2.8 (Supardan and colleagues, 2019)."], "quench_ps": 13.8, "partly_crystallised": false, "strongest_bragg_peak_of_the_cations": 0.212, "barriers_ev": {"electrons": 1.814, "holes": 1.222}, "r2scan_gap_at_one_k_point_ev": 2.372, "largest_force_left_ev_angstrom": 0.077, "structure_from_learned_potential": {"lattice_angstrom": [[9.228, 5.328, 0.0], [-9.228, 5.328, 0.0], [0.0, 0.0, 45.957]], "sites_fractional": [["Si", 0.9942, 0.4901, 0.5964], ["Si", 0.1651, 0.8387, 0.5937], ["Si", 0.9923, 0.997, 0.5942], ["Si", 0.167, 0.3306, 0.5972], ["Si", 0.332, 0.6735, 0.5971], ["Si", 0.3293, 0.1632, 0.5926], ["Si", 0.4994, 0.5007, 0.5975], ["Si", 0.6665, 0.8344, 0.5983], ["Si", 0.5015, 0.0008, 0.5918], ["Si", 0.6669, 0.3289, 0.598], ["Si", 0.8364, 0.6651, 0.5964], ["Si", 0.8369, 0.1608, 0.5967], ["C", 0.1606, 0.6652, 0.5837], ["C", 0.3324, 0.9992, 0.5801], ["C", 0.1634, 0.1642, 0.5815], ["C", 0.3332, 0.5031, 0.5843], ["C", 0.5008, 0.8319, 0.582], ["C", 0.5002, 0.3321, 0.5839], ["C", 0.6672, 0.6662, 0.5843], ["C", 0.8275, 0.9958, 0.5812], ["C", 0.6714, 0.168, 0.5829], ["C", 0.8303, 0.4952, 0.5829], ["C", 0.9977, 0.8324, 0.5816], ["C", 0.0003, 0.3293, 0.5826], ["Si", 0.1652, 0.6659, 0.5418], ["Si", 0.3326, 0.9995, 0.5399], ["Si", 0.1656, 0.1665, 0.5409], ["Si", 0.3335, 0.5011, 0.5423], ["Si", 0.5008, 0.8323, 0.5413], ["Si", 0.5009, 0.3339, 0.5418], ["Si", 0.6666, 0.667, 0.5423], ["Si", 0.8316, 0.9991, 0.541], ["Si", 0.6688, 0.1679, 0.5415], ["Si", 0.8324, 0.4987, 0.5417], ["Si", 0.9991, 0.8328, 0.5408], ["Si", 0.9999, 0.3324, 0.5417], ["C", 0.1667, 0.5, 0.5279], ["C", 0.3333, 0.8333, 0.5279], ["C", 0.1667, 1.0, 0.5279], ["C", 0.3333, 0.3333, 0.5279], ["C", 0.5, 0.6667, 0.5279], ["C", 0.5, 0.1667, 0.5279], ["C", 0.6667, 0.5, 0.5279], ["C", 0.8333, 0.8333, 0.5279], ["C", 0.6667, 1.0, 0.5279], ["C", 0.8333, 0.3333, 0.5279], ["C", 0.0, 0.6667, 0.5279], ["C", 0.0, 0.1667, 0.5279], ["Si", 0.1667, 0.5, 0.4867], ["Si", 0.3333, 0.8333, 0.4867], ["Si", 0.1667, 1.0, 0.4867], ["Si", 0.3333, 0.3333, 0.4867], ["Si", 0.5, 0.6667, 0.4867], ["Si", 0.5, 0.1667, 0.4867], ["Si", 0.6667, 0.5, 0.4867], ["Si", 0.8333, 0.8333, 0.4867], ["Si", 0.6667, 1.0, 0.4867], ["Si", 0.8333, 0.3333, 0.4867], ["Si", 0.0, 0.6667, 0.4867], ["Si", 0.0, 0.1667, 0.4867], ["C", 0.1667, 0.6667, 0.473], ["C", 0.3333, 0.0, 0.473], ["C", 0.1667, 0.1667, 0.473], ["C", 0.3333, 0.5, 0.473], ["C", 0.5, 0.8333, 0.473], ["C", 0.5, 0.3333, 0.473], ["C", 0.6667, 0.6667, 0.473], ["C", 0.8333, 0.0, 0.473], ["C", 0.6667, 0.1667, 0.473], ["C", 0.8333, 0.5, 0.473], ["C", 0.0, 0.8333, 0.473], ["C", 0.0, 0.3333, 0.473], ["Si", 0.1667, 0.6667, 0.4319], ["Si", 0.3333, 0.0, 0.4319], ["Si", 0.1667, 0.1667, 0.4319], ["Si", 0.3333, 0.5, 0.4319], ["Si", 0.5, 0.8333, 0.4319], ["Si", 0.5, 0.3333, 0.4319], ["Si", 0.6667, 0.6667, 0.4319], ["Si", 0.8333, 0.0, 0.4319], ["Si", 0.6667, 0.1667, 0.4319], ["Si", 0.8333, 0.5, 0.4319], ["Si", 0.0, 0.8333, 0.4319], ["Si", 0.0, 0.3333, 0.4319], ["C", 1.0, 0.5, 0.4184], ["C", 0.1667, 0.8333, 0.4184], ["C", 0.0, 0.0, 0.4184], ["C", 0.1667, 0.3333, 0.4184], ["C", 0.3333, 0.6667, 0.4184], ["C", 0.3333, 0.1667, 0.4184], ["C", 0.5, 0.5, 0.4184], ["C", 0.6667, 0.8333, 0.4184], ["C", 0.5, 1.0, 0.4184], ["C", 0.6667, 0.3333, 0.4184], ["C", 0.8333, 0.6667, 0.4184], ["C", 0.8333, 0.1667, 0.4184], ["Si", 1.0, 0.5, 0.3772], ["Si", 0.1667, 0.8333, 0.3772], ["Si", 0.0, 0.0, 0.3772], ["Si", 0.1667, 0.3333, 0.3772], ["Si", 0.3333, 0.6667, 0.3772], ["Si", 0.3333, 0.1667, 0.3772], ["Si", 0.5, 0.5, 0.3772], ["Si", 0.6667, 0.8333, 0.3772], ["Si", 0.5, 1.0, 0.3772], ["Si", 0.6667, 0.3333, 0.3772], ["Si", 0.8333, 0.6667, 0.3772], ["Si", 0.8333, 0.1667, 0.3772], ["C", 0.1667, 0.6667, 0.3634], ["C", 0.3333, 0.0, 0.3634], ["C", 0.1667, 0.1667, 0.3634], ["C", 0.3333, 0.5, 0.3634], ["C", 0.5, 0.8333, 0.3634], ["C", 0.5, 0.3333, 0.3634], ["C", 0.6667, 0.6667, 0.3634], ["C", 0.8333, 0.0, 0.3634], ["C", 0.6667, 0.1667, 0.3634], ["C", 0.8333, 0.5, 0.3634], ["C", 0.0, 0.8333, 0.3634], ["C", 0.0, 0.3333, 0.3634], ["H", 0.1667, 0.6667, 0.3401], ["H", 0.3333, 0.0, 0.3401], ["H", 0.1667, 0.1667, 0.3401], ["H", 0.3333, 0.5, 0.3401], ["H", 0.5, 0.8333, 0.3401], ["H", 0.5, 0.3333, 0.3401], ["H", 0.6667, 0.6667, 0.3401], ["H", 0.8333, 0.0, 0.3401], ["H", 0.6667, 0.1667, 0.3401], ["H", 0.8333, 0.5, 0.3401], ["H", 0.0, 0.8333, 0.3401], ["H", 0.0, 0.3333, 0.3401], ["Si", 0.0031, 0.5009, 0.0005], ["Si", 0.1723, 0.8347, 0.9979], ["Si", 0.0025, 0.0041, 0.9998], ["Si", 0.1637, 0.3349, 0.0031], ["Si", 0.3374, 0.6673, 0.9982], ["Si", 0.3323, 0.172, 0.9993], ["Si", 0.5025, 0.5073, 0.0012], ["Si", 0.6686, 0.8408, 0.9987], ["Si", 0.4987, 0.0036, 1.0], ["Si", 0.6744, 0.3378, 0.0001], ["Si", 0.8331, 0.6723, 0.9992], ["Si", 0.8336, 0.1691, 0.0], ["C", 0.1704, 0.6679, 0.0124], ["C", 0.3329, 0.0043, 0.0129], ["C", 0.1675, 0.1695, 0.0142], ["C", 0.3339, 0.5014, 0.0142], ["C", 0.5, 0.8363, 0.0129], ["C", 0.5043, 0.3375, 0.012], ["C", 0.6688, 0.6736, 0.014], ["C", 0.8358, 0.0035, 0.0132], ["C", 0.6664, 0.1682, 0.0141], ["C", 0.8378, 0.5064, 0.0133], ["C", 0.0038, 0.836, 0.0119], ["C", 0.9982, 0.3343, 0.0153], ["Si", 0.1675, 0.6669, 0.0542], ["Si", 0.3331, 0.0006, 0.0544], ["Si", 0.1667, 0.1667, 0.0552], ["Si", 0.3337, 0.5009, 0.0551], ["Si", 0.4999, 0.8336, 0.0543], ["Si", 0.5011, 0.3338, 0.0543], ["Si", 0.6672, 0.6684, 0.0548], ["Si", 0.8336, 0.0005, 0.0545], ["Si", 0.6665, 0.1667, 0.0549], ["Si", 0.8343, 0.5013, 0.0546], ["Si", 0.0007, 0.8335, 0.054], ["Si", 0.9991, 0.3333, 0.0556], ["C", 0.1667, 0.5, 0.0684], ["C", 0.3333, 0.8333, 0.0684], ["C", 0.1667, 1.0, 0.0684], ["C", 0.3333, 0.3333, 0.0684], ["C", 0.5, 0.6667, 0.0684], ["C", 0.5, 0.1667, 0.0684], ["C", 0.6667, 0.5, 0.0684], ["C", 0.8333, 0.8333, 0.0684], ["C", 0.6667, 1.0, 0.0684], ["C", 0.8333, 0.3333, 0.0684], ["C", 0.0, 0.6667, 0.0684], ["C", 0.0, 0.1667, 0.0684], ["Si", 0.1667, 0.5, 0.1096], ["Si", 0.3333, 0.8333, 0.1096], ["Si", 0.1667, 1.0, 0.1096], ["Si", 0.3333, 0.3333, 0.1096], ["Si", 0.5, 0.6667, 0.1096], ["Si", 0.5, 0.1667, 0.1096], ["Si", 0.6667, 0.5, 0.1096], ["Si", 0.8333, 0.8333, 0.1096], ["Si", 0.6667, 1.0, 0.1096], ["Si", 0.8333, 0.3333, 0.1096], ["Si", 0.0, 0.6667, 0.1096], ["Si", 0.0, 0.1667, 0.1096], ["C", 0.1667, 0.6667, 0.1233], ["C", 0.3333, 0.0, 0.1233], ["C", 0.1667, 0.1667, 0.1233], ["C", 0.3333, 0.5, 0.1233], ["C", 0.5, 0.8333, 0.1233], ["C", 0.5, 0.3333, 0.1233], ["C", 0.6667, 0.6667, 0.1233], ["C", 0.8333, 0.0, 0.1233], ["C", 0.6667, 0.1667, 0.1233], ["C", 0.8333, 0.5, 0.1233], ["C", 0.0, 0.8333, 0.1233], ["C", 0.0, 0.3333, 0.1233], ["Si", 0.1667, 0.6667, 0.1644], ["Si", 0.3333, 0.0, 0.1644], ["Si", 0.1667, 0.1667, 0.1644], ["Si", 0.3333, 0.5, 0.1644], ["Si", 0.5, 0.8333, 0.1644], ["Si", 0.5, 0.3333, 0.1644], ["Si", 0.6667, 0.6667, 0.1644], ["Si", 0.8333, 0.0, 0.1644], ["Si", 0.6667, 0.1667, 0.1644], ["Si", 0.8333, 0.5, 0.1644], ["Si", 0.0, 0.8333, 0.1644], ["Si", 0.0, 0.3333, 0.1644], ["C", 1.0, 0.5, 0.1779], ["C", 0.1667, 0.8333, 0.1779], ["C", 0.0, 0.0, 0.1779], ["C", 0.1667, 0.3333, 0.1779], ["C", 0.3333, 0.6667, 0.1779], ["C", 0.3333, 0.1667, 0.1779], ["C", 0.5, 0.5, 0.1779], ["C", 0.6667, 0.8333, 0.1779], ["C", 0.5, 1.0, 0.1779], ["C", 0.6667, 0.3333, 0.1779], ["C", 0.8333, 0.6667, 0.1779], ["C", 0.8333, 0.1667, 0.1779], ["Si", 1.0, 0.5, 0.2191], ["Si", 0.1667, 0.8333, 0.2191], ["Si", 0.0, 0.0, 0.2191], ["Si", 0.1667, 0.3333, 0.2191], ["Si", 0.3333, 0.6667, 0.2191], ["Si", 0.3333, 0.1667, 0.2191], ["Si", 0.5, 0.5, 0.2191], ["Si", 0.6667, 0.8333, 0.2191], ["Si", 0.5, 1.0, 0.2191], ["Si", 0.6667, 0.3333, 0.2191], ["Si", 0.8333, 0.6667, 0.2191], ["Si", 0.8333, 0.1667, 0.2191], ["C", 0.1667, 0.6667, 0.2329], ["C", 0.3333, 0.0, 0.2329], ["C", 0.1667, 0.1667, 0.2329], ["C", 0.3333, 0.5, 0.2329], ["C", 0.5, 0.8333, 0.2329], ["C", 0.5, 0.3333, 0.2329], ["C", 0.6667, 0.6667, 0.2329], ["C", 0.8333, 0.0, 0.2329], ["C", 0.6667, 0.1667, 0.2329], ["C", 0.8333, 0.5, 0.2329], ["C", 0.0, 0.8333, 0.2329], ["C", 0.0, 0.3333, 0.2329], ["H", 0.1667, 0.6667, 0.2562], ["H", 0.3333, 0.0, 0.2562], ["H", 0.1667, 0.1667, 0.2562], ["H", 0.3333, 0.5, 0.2562], ["H", 0.5, 0.8333, 0.2562], ["H", 0.5, 0.3333, 0.2562], ["H", 0.6667, 0.6667, 0.2562], ["H", 0.8333, 0.0, 0.2562], ["H", 0.6667, 0.1667, 0.2562], ["H", 0.8333, 0.5, 0.2562], ["H", 0.0, 0.8333, 0.2562], ["H", 0.0, 0.3333, 0.2562], ["N", 0.5472, 0.1476, 0.906], ["O", 0.8175, 0.6444, 0.7811], ["O", 0.294, 0.6641, 0.8389], ["O", 0.2157, 0.9573, 0.7151], ["B", 0.3044, 0.576, 0.7838], ["O", 0.4985, 0.9702, 0.7163], ["B", 0.4024, 0.8798, 0.6409], ["N", 0.9914, 0.4623, 0.962], ["O", 0.9979, 0.2826, 0.8634], ["O", 0.8541, 0.6596, 0.6318], ["B", 0.715, 0.0891, 0.8106], ["Sc", 0.8052, 0.7895, 0.7184], ["N", 0.1769, 0.7836, 0.8614], ["N", 0.6845, 0.3312, 0.6372], ["B", 0.0047, 0.0044, 0.9351], ["Sc", 0.4305, 0.8893, 0.8021], ["B", 0.868, 0.6004, 0.7542], ["O", 0.8268, 0.6152, 0.7284], ["B", 0.423, 0.5879, 0.9482], ["N", 0.3341, 0.7289, 0.6324], ["O", 0.216, 0.3835, 0.6902], ["O", 0.718, 0.3475, 0.9646], ["B", 0.9397, 0.6417, 0.7933], ["O", 0.5734, 0.3548, 0.8767], ["N", 0.4221, 0.5551, 0.917], ["B", 0.1354, 0.9292, 0.6905], ["O", 0.6967, 0.7176, 0.6793], ["B", 0.1851, 0.1715, 0.8125], ["O", 0.7978, 0.1927, 0.794], ["O", 0.2138, 0.5984, 0.6787], ["Sc", 0.1998, 0.6807, 0.9316], ["N", 0.5087, 0.53, 0.9636], ["B", 0.4138, 0.6518, 0.8942], ["O", 0.8796, 0.9652, 0.855], ["O", 0.7767, 0.9743, 0.7205], ["O", 0.7768, 0.505, 0.8491], ["O", 0.3291, 0.591, 0.7229], ["Sc", 0.1617, 0.4401, 0.8306], ["O", 0.2225, 0.8839, 0.91], ["N", 0.8005, 0.664, 0.9623], ["O", 0.9678, 0.9867, 0.6291], ["B", 0.2629, 0.0022, 0.7909], ["B", 0.7038, 0.3824, 0.8665], ["O", 0.3995, 0.5299, 0.7917], ["O", 0.4874, 0.005, 0.6269], ["B", 0.6728, 0.1628, 0.8919], ["N", 0.1731, 0.322, 0.6338], ["N", 0.3071, 0.6915, 0.8924], ["O", 0.9741, 0.0968, 0.7682], ["O", 0.4973, 0.0119, 0.9637], ["B", 0.2632, 0.7138, 0.8644], ["Sc", 0.0263, 0.3178, 0.6617], ["B", 0.5011, 0.2477, 0.8973], ["O", 0.3776, 0.233, 0.9095], ["O", 0.2408, 0.897, 0.8142], ["O", 0.1982, 0.0419, 0.6705], ["N", 0.6876, 0.6302, 0.9202], ["B", 0.8487, 0.9934, 0.6432], ["B", 0.0851, 0.4036, 0.9502], ["N", 0.9719, 0.4653, 0.6342], ["O", 0.1933, 0.8337, 0.9626], ["N", 0.1674, 0.0707, 0.7913], ["O", 0.5337, 0.3515, 0.7754], ["Sc", 0.6866, 0.5417, 0.6602], ["B", 0.1633, 0.9309, 0.7424], ["B", 0.4741, 0.9972, 0.6878], ["B", 0.8403, 0.3333, 0.9607], ["B", 0.1344, 0.7904, 0.8319], ["O", 0.711, 0.0566, 0.8968], ["O", 0.9773, 0.4704, 0.8462], ["B", 0.9104, 0.3372, 0.8628], ["O", 0.5037, 0.4952, 0.6336], ["N", 0.6911, 0.8589, 0.6363], ["N", 0.6173, 0.9771, 0.826], ["O", 0.5211, 0.3362, 0.6742], ["O", 0.6293, 0.7004, 0.7449], ["B", 0.823, 0.7382, 0.9341], ["O", 0.5321, 0.1713, 0.746], ["O", 0.48, 0.7075, 0.6725], ["N", 0.378, 0.8735, 0.6714], ["O", 0.0327, 0.9291, 0.7479], ["N", 0.9937, 0.6824, 0.8221], ["B", 0.0522, 0.0335, 0.7701], ["B", 0.3522, 0.7157, 0.6654], ["B", 0.9153, 0.5545, 0.8406], ["N", 0.3443, 0.6516, 0.9605], ["O", 0.8885, 0.2079, 0.699], ["O", 0.0802, 0.1225, 0.9175], ["B", 0.1861, 0.8947, 0.8814], ["O", 0.3203, 0.1777, 0.9636], ["Sc", 0.047, 0.6656, 0.66], ["N", 0.9773, 0.581, 0.7693], ["Sc", 0.0608, 0.1122, 0.869], ["N", 0.1518, 0.4923, 0.7877], ["O", 0.4221, 0.1051, 0.7934], ["B", 0.5779, 0.2571, 0.6631], ["O", 0.0095, 0.0166, 0.9645], ["O", 0.6721, 0.8634, 0.9632], ["O", 0.5542, 0.1338, 0.6764], ["O", 0.8809, 0.0103, 0.6736], ["O", 0.8489, 0.4918, 0.6741], ["O", 0.1673, 0.8781, 0.6306], ["N", 0.1937, 0.2579, 0.8329], ["Sc", 0.5802, 0.5511, 0.777], ["Sc", 0.8623, 0.1746, 0.751], ["B", 0.0415, 0.4845, 0.768], ["N", 0.556, 0.7061, 0.8805], ["B", 0.2534, 0.5211, 0.6997], ["O", 0.374, 0.7223, 0.7747], ["B", 0.8439, 0.0656, 0.697], ["O", 0.1608, 0.9977, 0.8713], ["O", 0.5657, 0.9761, 0.763], ["O", 0.0155, 0.8026, 0.6855], ["B", 0.2179, 0.016, 0.6425], ["Sc", 0.6653, 0.018, 0.9412], ["O", 0.8535, 0.1389, 0.6325], ["N", 0.7644, 0.2898, 0.8732], ["Sc", 0.3583, 0.0464, 0.9359], ["O", 0.1499, 0.3371, 0.9669], ["B", 0.4978, 0.2137, 0.7724], ["B", 0.8338, 0.4211, 0.6479], ["Sc", 0.4931, 0.7743, 0.7377], ["B", 0.5294, 0.0441, 0.7427], ["N", 0.8278, 0.1917, 0.9623], ["B", 0.6188, 0.7646, 0.6615], ["O", 0.3119, 0.1444, 0.6289], ["O", 0.9176, 0.8695, 0.9226], ["Sc", 0.2673, 0.3104, 0.931], ["O", 0.1264, 0.4256, 0.9229], ["O", 0.9812, 0.3796, 0.7475], ["B", 0.5742, 0.6299, 0.9041], ["Sc", 0.6892, 0.9128, 0.8634], ["B", 0.6515, 0.5859, 0.9504], ["Sc", 0.3261, 0.3315, 0.6596], ["O", 0.2469, 0.9267, 0.7634]]}, "structure_after_r2scan": {"lattice_angstrom": [[9.228, 5.328, 0.0], [-9.228, 5.328, 0.0], [0.0, 0.0, 45.957]], "sites_fractional": [["Si", 0.994, 0.4893, 0.5968], ["Si", 0.1643, 0.8377, 0.5941], ["Si", 0.9927, 0.9959, 0.5943], ["Si", 0.1672, 0.3298, 0.5972], ["Si", 0.3315, 0.672, 0.5975], ["Si", 0.3286, 0.1619, 0.5931], ["Si", 0.4997, 0.4999, 0.5979], ["Si", 0.6669, 0.8335, 0.5988], ["Si", 0.5003, 0.9993, 0.5925], ["Si", 0.6668, 0.3278, 0.5984], ["Si", 0.8349, 0.6637, 0.5966], ["Si", 0.8362, 0.1599, 0.5966], ["C", 0.1608, 0.6647, 0.5839], ["C", 0.3323, 0.9985, 0.5803], ["C", 0.1633, 0.163, 0.5815], ["C", 0.3336, 0.5025, 0.5844], ["C", 0.5005, 0.8313, 0.5824], ["C", 0.4995, 0.331, 0.5843], ["C", 0.6665, 0.6655, 0.5843], ["C", 0.8278, 0.9949, 0.5813], ["C", 0.67, 0.1661, 0.5832], ["C", 0.83, 0.4943, 0.583], ["C", 0.9972, 0.8313, 0.5817], ["C", 0.0, 0.3286, 0.5826], ["Si", 0.165, 0.6658, 0.5419], ["Si", 0.3325, 0.9994, 0.5402], ["Si", 0.1655, 0.1662, 0.541], ["Si", 0.3337, 0.5011, 0.5424], ["Si", 0.5008, 0.8322, 0.5415], ["Si", 0.5008, 0.3335, 0.542], ["Si", 0.6664, 0.6669, 0.5424], ["Si", 0.8316, 0.9988, 0.5411], ["Si", 0.6684, 0.1675, 0.5416], ["Si", 0.8323, 0.4984, 0.5419], ["Si", 0.9991, 0.8326, 0.541], ["Si", 0.9999, 0.3322, 0.5417], ["C", 0.1667, 0.5, 0.5279], ["C", 0.3333, 0.8333, 0.5279], ["C", 0.1667, 1.0, 0.5279], ["C", 0.3333, 0.3333, 0.5279], ["C", 0.5, 0.6667, 0.5279], ["C", 0.5, 0.1667, 0.5279], ["C", 0.6667, 0.5, 0.5279], ["C", 0.8333, 0.8333, 0.5279], ["C", 0.6667, 1.0, 0.5279], ["C", 0.8333, 0.3333, 0.5279], ["C", 0.0, 0.6667, 0.5279], ["C", 0.0, 0.1667, 0.5279], ["Si", 0.1667, 0.5, 0.4867], ["Si", 0.3333, 0.8333, 0.4867], ["Si", 0.1667, 1.0, 0.4867], ["Si", 0.3333, 0.3333, 0.4867], ["Si", 0.5, 0.6667, 0.4867], ["Si", 0.5, 0.1667, 0.4867], ["Si", 0.6667, 0.5, 0.4867], ["Si", 0.8333, 0.8333, 0.4867], ["Si", 0.6667, 1.0, 0.4867], ["Si", 0.8333, 0.3333, 0.4867], ["Si", 0.0, 0.6667, 0.4867], ["Si", 0.0, 0.1667, 0.4867], ["C", 0.1667, 0.6667, 0.473], ["C", 0.3333, 0.0, 0.473], ["C", 0.1667, 0.1667, 0.473], ["C", 0.3333, 0.5, 0.473], ["C", 0.5, 0.8333, 0.473], ["C", 0.5, 0.3333, 0.473], ["C", 0.6667, 0.6667, 0.473], ["C", 0.8333, 0.0, 0.473], ["C", 0.6667, 0.1667, 0.473], ["C", 0.8333, 0.5, 0.473], ["C", 0.0, 0.8333, 0.473], ["C", 0.0, 0.3333, 0.473], ["Si", 0.1667, 0.6667, 0.4319], ["Si", 0.3333, 0.0, 0.4319], ["Si", 0.1667, 0.1667, 0.4319], ["Si", 0.3333, 0.5, 0.4319], ["Si", 0.5, 0.8333, 0.4319], ["Si", 0.5, 0.3333, 0.4319], ["Si", 0.6667, 0.6667, 0.4319], ["Si", 0.8333, 0.0, 0.4319], ["Si", 0.6667, 0.1667, 0.4319], ["Si", 0.8333, 0.5, 0.4319], ["Si", 0.0, 0.8333, 0.4319], ["Si", 0.0, 0.3333, 0.4319], ["C", 1.0, 0.5, 0.4184], ["C", 0.1667, 0.8333, 0.4184], ["C", 0.0, 0.0, 0.4184], ["C", 0.1667, 0.3333, 0.4184], ["C", 0.3333, 0.6667, 0.4184], ["C", 0.3333, 0.1667, 0.4184], ["C", 0.5, 0.5, 0.4184], ["C", 0.6667, 0.8333, 0.4184], ["C", 0.5, 1.0, 0.4184], ["C", 0.6667, 0.3333, 0.4184], ["C", 0.8333, 0.6667, 0.4184], ["C", 0.8333, 0.1667, 0.4184], ["Si", 1.0, 0.5, 0.3772], ["Si", 0.1667, 0.8333, 0.3772], ["Si", 0.0, 0.0, 0.3772], ["Si", 0.1667, 0.3333, 0.3772], ["Si", 0.3333, 0.6667, 0.3772], ["Si", 0.3333, 0.1667, 0.3772], ["Si", 0.5, 0.5, 0.3772], ["Si", 0.6667, 0.8333, 0.3772], ["Si", 0.5, 1.0, 0.3772], ["Si", 0.6667, 0.3333, 0.3772], ["Si", 0.8333, 0.6667, 0.3772], ["Si", 0.8333, 0.1667, 0.3772], ["C", 0.1667, 0.6667, 0.3634], ["C", 0.3333, 0.0, 0.3634], ["C", 0.1667, 0.1667, 0.3634], ["C", 0.3333, 0.5, 0.3634], ["C", 0.5, 0.8333, 0.3634], ["C", 0.5, 0.3333, 0.3634], ["C", 0.6667, 0.6667, 0.3634], ["C", 0.8333, 0.0, 0.3634], ["C", 0.6667, 0.1667, 0.3634], ["C", 0.8333, 0.5, 0.3634], ["C", 0.0, 0.8333, 0.3634], ["C", 0.0, 0.3333, 0.3634], ["H", 0.1667, 0.6667, 0.3401], ["H", 0.3333, 0.0, 0.3401], ["H", 0.1667, 0.1667, 0.3401], ["H", 0.3333, 0.5, 0.3401], ["H", 0.5, 0.8333, 0.3401], ["H", 0.5, 0.3333, 0.3401], ["H", 0.6667, 0.6667, 0.3401], ["H", 0.8333, 0.0, 0.3401], ["H", 0.6667, 0.1667, 0.3401], ["H", 0.8333, 0.5, 0.3401], ["H", 0.0, 0.8333, 0.3401], ["H", 0.0, 0.3333, 0.3401], ["Si", 0.001, 0.4991, 0.0009], ["Si", 0.1725, 0.8337, 0.9983], ["Si", 0.0021, 0.0026, 0.0001], ["Si", 0.1634, 0.3345, 0.0023], ["Si", 0.3384, 0.6665, 0.9981], ["Si", 0.3321, 0.1701, 0.0003], ["Si", 0.5028, 0.5058, 0.0014], ["Si", 0.6685, 0.8399, 0.9991], ["Si", 0.4994, 0.0024, 0.0008], ["Si", 0.6728, 0.336, 0.0006], ["Si", 0.8329, 0.6714, 0.9996], ["Si", 0.8331, 0.1676, 0.0], ["C", 0.1701, 0.6664, 0.0124], ["C", 0.3332, 0.0032, 0.0135], ["C", 0.1668, 0.1692, 0.0141], ["C", 0.3335, 0.4999, 0.0141], ["C", 0.5001, 0.8351, 0.0133], ["C", 0.5036, 0.3363, 0.0125], ["C", 0.6683, 0.6725, 0.0142], ["C", 0.8359, 0.0026, 0.0134], ["C", 0.6665, 0.1673, 0.0145], ["C", 0.8364, 0.5052, 0.0138], ["C", 0.004, 0.8353, 0.0122], ["C", 0.9986, 0.3331, 0.0153], ["Si", 0.1675, 0.6665, 0.0541], ["Si", 0.333, 0.0004, 0.0546], ["Si", 0.1664, 0.1669, 0.055], ["Si", 0.3334, 0.5005, 0.0549], ["Si", 0.4997, 0.8331, 0.0544], ["Si", 0.501, 0.3335, 0.0545], ["Si", 0.667, 0.6683, 0.0548], ["Si", 0.8336, 0.0005, 0.0545], ["Si", 0.6665, 0.1665, 0.055], ["Si", 0.8341, 0.5012, 0.0547], ["Si", 0.0007, 0.8332, 0.0541], ["Si", 0.9993, 0.3328, 0.0554], ["C", 0.1667, 0.5, 0.0684], ["C", 0.3333, 0.8333, 0.0684], ["C", 0.1667, 1.0, 0.0684], ["C", 0.3333, 0.3333, 0.0684], ["C", 0.5, 0.6667, 0.0684], ["C", 0.5, 0.1667, 0.0684], ["C", 0.6667, 0.5, 0.0684], ["C", 0.8333, 0.8333, 0.0684], ["C", 0.6667, 1.0, 0.0684], ["C", 0.8333, 0.3333, 0.0684], ["C", 0.0, 0.6667, 0.0684], ["C", 0.0, 0.1667, 0.0684], ["Si", 0.1667, 0.5, 0.1096], ["Si", 0.3333, 0.8333, 0.1096], ["Si", 0.1667, 1.0, 0.1096], ["Si", 0.3333, 0.3333, 0.1096], ["Si", 0.5, 0.6667, 0.1096], ["Si", 0.5, 0.1667, 0.1096], ["Si", 0.6667, 0.5, 0.1096], ["Si", 0.8333, 0.8333, 0.1096], ["Si", 0.6667, 1.0, 0.1096], ["Si", 0.8333, 0.3333, 0.1096], ["Si", 0.0, 0.6667, 0.1096], ["Si", 0.0, 0.1667, 0.1096], ["C", 0.1667, 0.6667, 0.1233], ["C", 0.3333, 0.0, 0.1233], ["C", 0.1667, 0.1667, 0.1233], ["C", 0.3333, 0.5, 0.1233], ["C", 0.5, 0.8333, 0.1233], ["C", 0.5, 0.3333, 0.1233], ["C", 0.6667, 0.6667, 0.1233], ["C", 0.8333, 0.0, 0.1233], ["C", 0.6667, 0.1667, 0.1233], ["C", 0.8333, 0.5, 0.1233], ["C", 0.0, 0.8333, 0.1233], ["C", 0.0, 0.3333, 0.1233], ["Si", 0.1667, 0.6667, 0.1644], ["Si", 0.3333, 0.0, 0.1644], ["Si", 0.1667, 0.1667, 0.1644], ["Si", 0.3333, 0.5, 0.1644], ["Si", 0.5, 0.8333, 0.1644], ["Si", 0.5, 0.3333, 0.1644], ["Si", 0.6667, 0.6667, 0.1644], ["Si", 0.8333, 0.0, 0.1644], ["Si", 0.6667, 0.1667, 0.1644], ["Si", 0.8333, 0.5, 0.1644], ["Si", 0.0, 0.8333, 0.1644], ["Si", 0.0, 0.3333, 0.1644], ["C", 1.0, 0.5, 0.1779], ["C", 0.1667, 0.8333, 0.1779], ["C", 0.0, 0.0, 0.1779], ["C", 0.1667, 0.3333, 0.1779], ["C", 0.3333, 0.6667, 0.1779], ["C", 0.3333, 0.1667, 0.1779], ["C", 0.5, 0.5, 0.1779], ["C", 0.6667, 0.8333, 0.1779], ["C", 0.5, 1.0, 0.1779], ["C", 0.6667, 0.3333, 0.1779], ["C", 0.8333, 0.6667, 0.1779], ["C", 0.8333, 0.1667, 0.1779], ["Si", 1.0, 0.5, 0.2191], ["Si", 0.1667, 0.8333, 0.2191], ["Si", 0.0, 0.0, 0.2191], ["Si", 0.1667, 0.3333, 0.2191], ["Si", 0.3333, 0.6667, 0.2191], ["Si", 0.3333, 0.1667, 0.2191], ["Si", 0.5, 0.5, 0.2191], ["Si", 0.6667, 0.8333, 0.2191], ["Si", 0.5, 1.0, 0.2191], ["Si", 0.6667, 0.3333, 0.2191], ["Si", 0.8333, 0.6667, 0.2191], ["Si", 0.8333, 0.1667, 0.2191], ["C", 0.1667, 0.6667, 0.2329], ["C", 0.3333, 0.0, 0.2329], ["C", 0.1667, 0.1667, 0.2329], ["C", 0.3333, 0.5, 0.2329], ["C", 0.5, 0.8333, 0.2329], ["C", 0.5, 0.3333, 0.2329], ["C", 0.6667, 0.6667, 0.2329], ["C", 0.8333, 0.0, 0.2329], ["C", 0.6667, 0.1667, 0.2329], ["C", 0.8333, 0.5, 0.2329], ["C", 0.0, 0.8333, 0.2329], ["C", 0.0, 0.3333, 0.2329], ["H", 0.1667, 0.6667, 0.2562], ["H", 0.3333, 0.0, 0.2562], ["H", 0.1667, 0.1667, 0.2562], ["H", 0.3333, 0.5, 0.2562], ["H", 0.5, 0.8333, 0.2562], ["H", 0.5, 0.3333, 0.2562], ["H", 0.6667, 0.6667, 0.2562], ["H", 0.8333, 0.0, 0.2562], ["H", 0.6667, 0.1667, 0.2562], ["H", 0.8333, 0.5, 0.2562], ["H", 0.0, 0.8333, 0.2562], ["H", 0.0, 0.3333, 0.2562], ["N", 0.5577, 0.1313, 0.9077], ["O", 0.809, 0.6306, 0.7852], ["O", 0.3194, 0.6874, 0.8373], ["O", 0.2112, 0.9602, 0.7164], ["B", 0.2975, 0.5593, 0.7867], ["O", 0.5014, 0.9654, 0.7166], ["B", 0.398, 0.8765, 0.6416], ["N", 0.9854, 0.4574, 0.9631], ["O", 0.0127, 0.2796, 0.8656], ["O", 0.8477, 0.6576, 0.6317], ["B", 0.705, 0.0809, 0.8081], ["Sc", 0.8001, 0.7826, 0.7222], ["N", 0.1863, 0.7834, 0.8621], ["N", 0.686, 0.3308, 0.6377], ["B", 0.0066, 0.0032, 0.9356], ["Sc", 0.4183, 0.8622, 0.8058], ["B", 0.8645, 0.5916, 0.758], ["O", 0.8272, 0.6128, 0.7321], ["B", 0.4234, 0.583, 0.948], ["N", 0.3299, 0.7244, 0.6333], ["O", 0.2138, 0.3743, 0.6902], ["O", 0.7126, 0.3443, 0.9651], ["B", 0.9338, 0.6311, 0.797], ["O", 0.5826, 0.3405, 0.8792], ["N", 0.4216, 0.5455, 0.917], ["B", 0.1365, 0.9244, 0.691], ["O", 0.7009, 0.7195, 0.681], ["B", 0.1877, 0.1659, 0.8138], ["O", 0.781, 0.1837, 0.7905], ["O", 0.2172, 0.5943, 0.6799], ["Sc", 0.2024, 0.6731, 0.9304], ["N", 0.5089, 0.5247, 0.9637], ["B", 0.417, 0.642, 0.8934], ["O", 0.8813, 0.9552, 0.8544], ["O", 0.7843, 0.9726, 0.7213], ["O", 0.7871, 0.4975, 0.8529], ["O", 0.3285, 0.5775, 0.7236], ["Sc", 0.1784, 0.4356, 0.8338], ["O", 0.2255, 0.8736, 0.9109], ["N", 0.8014, 0.6641, 0.9627], ["O", 0.9705, 0.9874, 0.6293], ["B", 0.2606, 0.9966, 0.7916], ["B", 0.7151, 0.3726, 0.8694], ["O", 0.3911, 0.515, 0.7971], ["O", 0.4853, 0.0011, 0.6276], ["B", 0.683, 0.1495, 0.8925], ["N", 0.1752, 0.3228, 0.6338], ["N", 0.3152, 0.6875, 0.8914], ["O", 0.9752, 0.099, 0.77], ["O", 0.4979, 0.0074, 0.9647], ["B", 0.2785, 0.7217, 0.864], ["Sc", 0.0221, 0.3075, 0.6611], ["B", 0.5111, 0.2315, 0.8994], ["O", 0.3879, 0.2186, 0.9116], ["O", 0.2389, 0.8927, 0.8149], ["O", 0.1948, 0.0366, 0.6709], ["N", 0.6896, 0.6261, 0.9205], ["B", 0.8506, 0.9917, 0.6435], ["B", 0.0819, 0.4064, 0.9502], ["N", 0.9742, 0.4643, 0.6345], ["O", 0.1968, 0.8343, 0.9633], ["N", 0.1635, 0.0639, 0.7924], ["O", 0.5352, 0.3482, 0.7754], ["Sc", 0.6923, 0.5438, 0.661], ["B", 0.1567, 0.9266, 0.7436], ["B", 0.4752, 0.9949, 0.6885], ["B", 0.835, 0.3299, 0.9608], ["B", 0.1369, 0.7876, 0.8331], ["O", 0.7191, 0.0416, 0.8964], ["O", 0.9946, 0.4731, 0.8512], ["B", 0.925, 0.3347, 0.8658], ["O", 0.5052, 0.4958, 0.634], ["N", 0.6947, 0.8582, 0.6371], ["N", 0.6185, 0.9732, 0.8257], ["O", 0.5226, 0.3354, 0.6747], ["O", 0.6251, 0.6962, 0.7483], ["B", 0.8236, 0.7364, 0.9343], ["O", 0.5295, 0.1621, 0.747], ["O", 0.4831, 0.7073, 0.673], ["N", 0.3753, 0.8704, 0.6722], ["O", 0.0256, 0.9244, 0.7494], ["N", 0.9956, 0.6756, 0.8251], ["B", 0.0496, 0.0313, 0.7715], ["B", 0.3545, 0.7135, 0.6661], ["B", 0.9265, 0.5508, 0.8445], ["N", 0.3468, 0.6488, 0.9604], ["O", 0.8918, 0.2069, 0.7008], ["O", 0.0884, 0.1227, 0.9186], ["B", 0.1902, 0.8884, 0.8825], ["O", 0.3215, 0.1737, 0.9645], ["Sc", 0.064, 0.6614, 0.6614], ["N", 0.9714, 0.5701, 0.7733], ["Sc", 0.0605, 0.1012, 0.8698], ["N", 0.1457, 0.4805, 0.792], ["O", 0.4161, 0.1035, 0.7939], ["B", 0.5788, 0.2558, 0.6636], ["O", 0.0094, 0.0139, 0.965], ["O", 0.6722, 0.8629, 0.9638], ["O", 0.5535, 0.1318, 0.6772], ["O", 0.8874, 0.0172, 0.6736], ["O", 0.8533, 0.492, 0.6745], ["O", 0.1672, 0.8752, 0.6309], ["N", 0.2026, 0.251, 0.8351], ["Sc", 0.5742, 0.5427, 0.7802], ["Sc", 0.8738, 0.1822, 0.7501], ["B", 0.0427, 0.4808, 0.7712], ["N", 0.5566, 0.6896, 0.8793], ["B", 0.2533, 0.5115, 0.7002], ["O", 0.3654, 0.7006, 0.7758], ["B", 0.8484, 0.0645, 0.698], ["O", 0.1615, 0.9902, 0.8735], ["O", 0.5401, 0.9536, 0.7646], ["O", 0.0246, 0.7923, 0.6858], ["B", 0.2156, 0.0122, 0.6429], ["Sc", 0.6621, 0.0135, 0.9407], ["O", 0.8537, 0.139, 0.6323], ["N", 0.7777, 0.2822, 0.8757], ["Sc", 0.3558, 0.0329, 0.9379], ["O", 0.1504, 0.3389, 0.9657], ["B", 0.4942, 0.2074, 0.7729], ["B", 0.8363, 0.4221, 0.6482], ["Sc", 0.4835, 0.7635, 0.7394], ["B", 0.5207, 0.0318, 0.744], ["N", 0.8228, 0.1885, 0.9626], ["B", 0.6229, 0.7649, 0.6626], ["O", 0.3102, 0.1418, 0.6294], ["O", 0.9176, 0.8692, 0.9229], ["Sc", 0.2827, 0.3005, 0.9329], ["O", 0.1207, 0.4429, 0.9229], ["O", 0.9965, 0.3874, 0.7485], ["B", 0.5751, 0.6182, 0.9035], ["Sc", 0.69, 0.9003, 0.8621], ["B", 0.6531, 0.5834, 0.9506], ["Sc", 0.3283, 0.3304, 0.6596], ["O", 0.2382, 0.9169, 0.7643]]}, "definitions": "The barrier for holes is the channel's valence edge less the insulator's, and that for electrons is the insulator's conduction edge less the channel's. By our own rule, the glass's valence edge passes over one filled level for every 20 anions, which in oxides usually puts it 0.2 to 0.7 eV under the highest, and with nitrogen can put it further. Its conduction edge passes over up to as many empty levels that are spread over fewer than ten atoms.", "run_times": ["r²SCAN and HSE06 on the channel's crystal (8 atoms): 8 s on 16 vCPUs (Intel Xeon).", "melt, quench and vibrations of the glass with PET-MAD, 6 runs (129 atoms): 2,625 to 3,085 s each on 4 vCPUs (AMD EPYC).", "r²SCAN relaxation of the glass in the DFT code, 6 runs (129 atoms): 164 to 560 s each on 16 vCPUs (AMD EPYC, Intel Xeon).", "levels of the glass in the DFT code, once with HSE06 and twice with dielectric-dependent PBE0, 6 runs (129 atoms): 253 to 499 s each on 16 vCPUs (AMD EPYC).", "melt and quench of the insulator on the channel with PET-MAD, 10 runs (303 atoms): 609 to 1,856 s each on 16 vCPUs (AMD EPYC, Intel Xeon).", "r²SCAN relaxation of the stack in the DFT code, 10 runs (399 atoms): 213 to 675 s each on 16 vCPUs (Intel Xeon)."]}